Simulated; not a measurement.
{"formula": "C12H6Li2O4", "space_group": "P2_1/c", "property": "refractive index and optical absorption", "method": {"name": "r²SCAN+rVV10 by independent particles, moved to HSE06's gap, without excitons, local fields, phonons or spin–orbit coupling", "program": "dft", "known_error": "In our tests on 54 crystals with direct gaps over 1.2 eV, it missed the refractive index measured below the gap by 3% on average, while Abbe numbers were about a quarter too high, and absorption near the edge was often only half the measured."}, "notes": ["Local fields, which are strong in a molecule or a molecular ion, would lower the index most along its bonds, and can halve the birefringence, though they hardly changed a carbonate's.", "The onsets share the error of HSE06's gap. In our tests on 150 semiconductors to which it gave 1 to 4 eV, HSE06 missed the measured gap by 0.3 eV on average, and was up to about 1 eV too narrow in ionic ones.", "Coordinates of k are in the reciprocal axes of the conventional cell.", "The remaining notes are on the crystal's structure and ground state.", "The gap in r²SCAN+rVV10 is typically 20 to 30% too narrow, by our tests."], "caution": "The crystal's structure or ground state is in some doubt; see the notes after the results.", "structure": {"cell": {"a": 10.192, "b": 5.347, "c": 8.355, "beta": 100.76}, "sites": [["Li", "4e", 0.014, 0.1144, 0.147], ["H", "4e", 0.2732, 0.1774, 0.208], ["H", "4e", 0.2979, 0.6449, 0.4416], ["H", "4e", 0.497, 0.0545, 0.1673], ["C", "4e", 0.1401, 0.611, 0.1127], ["C", "4e", 0.2713, 0.5258, 0.0759], ["C", "4e", 0.3281, 0.2032, 0.6391], ["C", "4e", 0.3415, 0.6792, 0.9892], ["C", "4e", 0.4533, 0.2288, 0.1177], ["C", "4e", 0.4711, 0.6146, 0.9668], ["O", "4e", 0.0776, 0.0351, 0.6913], ["O", "4e", 0.1005, 0.6716, 0.5683]], "relaxed_in": "r²SCAN+rVV10", "starting_structure": "a measured one from the Crystallography Open Database"}, "values": {"refractive_index_at_long_wavelengths": 1.92, "electronic_permittivity": 3.67, "refractive_index_at_589_nm": 2.02, "refractive_index_at_589_nm_by_polarisation": {"at 30° from c": 1.65, "along b": 1.98, "at 20° from a": 2.36}, "birefringence_at_long_wavelengths": 0.574, "birefringence_at_589_nm": 0.706, "abbe_number": 10, "onset_of_direct_absorption_at_1_per_μm_eV": 3.29, "onset_above_band_gap_eV": 0.02, "onset_of_direct_absorption_at_10_per_μm_eV": 3.31, "direct_absorption_at_589_nm_per_μm": 0, "efficiency_of_an_ideal_solar_cell_0.5_μm_thick_by_direct_absorption_percent": 2.3}, "ground_state": {"method": "r²SCAN+rVV10", "program": "dft", "energy_above_hull_meV_per_atom": 140, "magnetic_order": "none"}, "notes_on_the_results": {"notes": ["Every transition is moved up by 0.63 eV, which makes the least direct gap 3.29 eV, as in HSE06. The band gap in HSE06 is 3.26 eV, and without phonons nothing is absorbed between the two.", "The transition across r²SCAN+rVV10's least direct gap, at the zone-boundary point k = (0.5, 0.5, −0.5), is weak: its Kane energy 2|p|²/m is 0.88 eV, as a mean over polarisations. Several states lie at each end, and the Kane energy is summed over those at one end. The first transition at that point whose mean Kane energy is 1 eV or more lies 1.05 eV higher. But absorption is strong just above that gap, so the transition across the least direct gap doesn't describe the edge.", "Some polarisation reaches 1 per μm at 3.29 eV, and at 4.24 eV all of them do, a spread of 0.95 eV. The first polarisation lies along b and the last at 35° from c, 90° apart.", "Up to 10 eV, the mean ε₂, smoothed, has 6 peaks, of which the lowest in energy and the most prominent are 2.3 at 3.4 eV, 14 at 4.6 eV, 2.4 at 5.4 eV and 2.4 at 7.4 eV.", "The remaining notes are on the crystal's structure and ground state.", "Its volume ends 5% smaller than in the measured structure from which it began."]}, "run_times": {"this_property": ["HSE06 single point with band energies (48 atoms, 30 k-points, bands at 8 k-points): 45 s on 16 vCPUs (AMD EPYC).", "r²SCAN+rVV10 single point with independent-particle optics, 2 runs (48 atoms, 48 k-points): 20 s (1 k-point for the optics, 67 empty bands) and 6.8 min (112 empty bands) on 16 vCPUs (AMD EPYC).", "Together these used 2.1 vCPU-hours."]}}